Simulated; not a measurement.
{"formula": "YNiGe3", "space_group": "Cmmm", "property": "the elastic constants, and the bulk, shear and Young's moduli, in HSE06", "method": {"name": "small strains in HSE06, starting from the crystal as relaxed in HSE06", "program": "dft", "run_in": "HSE06", "as_run": ["The DFT code strained the relaxed crystal in HSE06. Its stresses are corrected for a coarse k-mesh by runs of r²SCAN. r²SCAN has next to no gap there, so a second coarse mesh checks that correction."], "in_general": "The crystal is relaxed in HSE06, with D3 dispersion if its ground state is in HSE06+D3 or has layers, chains or molecules, and strained slightly along each independent direction, in its magnetic order. Each cell's atoms are relaxed on a coarse k-mesh, and r²SCAN's change of stress on a fine one corrects for that, except in magnetic, correlated or nearly gapless insulators. The moduli are Hill's means at 0 K. The DFT code relaxes the crystal and each strained cell's atoms, and gives the stresses. Our own scripts combine them and fit the constants.", "caveats": ["Those differ slightly, which adds to the error of any difference between the runs, and can by itself fail a check."]}, "caution": "Some of these results are doubtful; see the notes after them.", "structure": {"cell": {"a": 4.054, "b": 21.518, "c": 4.074}, "sites": [["Y", "4i", 0, 0.1684, 0], ["Ni", "4j", 0, 0.3899, 0.5], ["Ge", "4i", 0, 0.4428, 0], ["Ge", "4j", 0, 0.0571, 0.5], ["Ge", "4j", 0, 0.2838, 0.5]], "relaxed_in": "HSE06", "starting_structure": "a calculated one from the Materials Project"}, "values": {"bulk_modulus_in_HSE06_in_GPa": 107, "shear_modulus_in_HSE06_in_GPa": 72, "Young's_modulus_in_HSE06_in_GPa": 176}, "notes_on_the_results": {"notes": ["The DFT code strained the relaxed crystal in HSE06. Its stresses are corrected for a coarse k-mesh by runs of r²SCAN. r²SCAN has next to no gap there, so a second coarse mesh checks that correction.", "Elastic constants in GPa (atoms relaxed under strains of about 2%, x along a and y in the plane of a and b): C₁₁ = 205, C₁₂ = 64.9, C₁₃ = 44.4, C₂₂ = 268, C₂₃ = 49.4, C₃₃ = 189, C₄₄ = 53.2, C₅₅ = 66.4, C₆₆ = 79.1.", "A polycrystal, by Hill's mean: bulk modulus 107 GPa, shear modulus 71.9 GPa, Young's modulus 176 GPa, Poisson's ratio 0.23.", "A strain moves atoms by up to 0.12 Å, so a constant may depend on the strain's size.", "With 100 k-points on the coarse mesh in place of 72, the bulk and shear moduli are 108 and 71.0 GPa, and single strains' stiffnesses move by up to 4%.", "Held at HSE06's lattice and not its own, and with its atoms relaxed, r²SCAN gives a bulk modulus of 109 GPa and a shear modulus of 69.9 GPa."], "on_the_method": {"caveats": ["With 100 k-points on the coarse mesh in place of 72, the bulk and shear moduli are 108 and 71.0 GPa, and single strains' stiffnesses move by up to 4%."]}}, "run_times": {"this_calculation": ["r²SCAN relaxation in a fixed cell for the elastic constants, 7 runs (10 atoms, 14×14×14 k-mesh): from 1.9 min (5 steps) to 8.9 min (8 steps) on 16 vCPUs, summing to 35 min.", "HSE06 relaxation in a fixed cell for the elastic constants, 6 runs (10 atoms, 72 k-points): from 4.2 min (5 steps) to 8.2 min (6 steps) on 16 vCPUs, summing to 37 min.", "r²SCAN single point for the elastic constants, 12 runs (10 atoms): from 8 s (72 k-points) to 16 s (100 k-points) on 4 vCPUs (AMD EPYC), summing to 2.5 min.", "r²SCAN single point for the elastic constants, 6 runs (10 atoms, 14×14×14 k-mesh): 36 to 42 s each on 16 vCPUs (AMD EPYC), summing to 3.9 min.", "HSE06 single point for the elastic constants, 6 runs (10 atoms, 100 k-points): 72 s to 3.8 min each on 16 vCPUs, summing to 12 min.", "Together these used 23 vCPU-hours."]}}